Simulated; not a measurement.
{"formula": "Zr2Co3Sn", "space_group": "P6_3/mmc", "property": "optical response and colour of a metal", "method": {"name": "r²SCAN", "program": "dft", "known_error": "In our tests on 21 metals, its reflectance near 633 nm missed the measured one by 4 percentage points in the median, but by 19 to 28 in copper, TiN and AuAl₂, and in an earlier test by 38 in VN."}, "notes": ["The spectrum is that of independent particles, without local fields or spin–orbit coupling. The free electrons' damping isn't calculated, but taken as 0.1 eV. The transitions between bands are smeared by 0.1 eV, and their lifetimes, which would smooth peaks and dips, are left out.", "A reflectance is a flat surface's at normal incidence, and the colour is that of its mirror reflection in daylight. They and ε are means over polarisations. The film is free-standing and has that mean ε, and the sunlight is AM1.5G. The sphere is far smaller than the wavelength, and a value for a range is a mean over photon energy. The dip is the lowest clear local minimum from 390 to 750 nm, and its place is only rough.", "These are the figures of the magnetic order that is given, and can change much with that order. The plasma energy and colour can be far off if the moments are false.", "The lowest plasmon is taken as the first energy at which ε₁ rises through zero with an ε₂ under 2, or under 5 if that zero is sharp. The strongest peak of energy loss can lie far higher. Over 8 eV ε₁ often grazes zero, so the plasmon can be many eV wide, and another zero could have counted. Its energy hasn't been tested against measurement.", "The remaining notes are on the crystal's structure and ground state.", "r²SCAN puts the magnetic metals Cr, Fe and Co too low in energy beside many of their compounds, so one that has been made can seem unstable, most of all where that element is among its competing phases.", "r²SCAN can give a metal moments that are too large, or that the real one lacks, and can choose the wrong order."], "structure": {"cell": {"a": 5.191, "c": 8.258}, "sites": [["Zr", "4f", "1/3", "2/3", 0.0678], ["Co", "6h", 0.8169, 0.6338, 0.25], ["Sn", "2a", 0, 0, 0]], "relaxed_in": "r²SCAN", "starting_structure": "a guess, made by putting other elements into a known structure and scaling its cell"}, "values": {"unscreened_plasma_energy_of_free_electrons_eV": 1.56, "least_unscreened_plasma_energy_over_polarisations_eV": 1.51, "polarisation_of_plasmon_and_onset": "none, as they are those of the mean ε", "lowest_plasmon_eV": 16.97, "interband_onset_eV": null, "reflectance_percent": {"450 nm": 57, "550 nm": 57, "633 nm": 53, "650 nm": 54}, "permittivity_at_633_nm": {"ε1": 4.6, "ε2": 23}, "dip_in_reflectance": {"wavelength_nm": 620, "reflectance_percent": 53}, "interband_ε2": {"0.5 eV": 84, "0.75 eV": 65, "1 eV": 58, "1.25 eV": 29, "1.5 eV": 24, "2 eV": 23, "3 eV": 15, "5 eV": 8.8}, "colour_CIELAB": {"L*": 80, "a*": -2, "b*": -1, "C*": 3}, "sunlight_absorbed_by_an_opaque_piece_percent": 41, "daylight_through_a_10_nm_film_percent": 18, "width_of_hyperbolic_range_eV": 0.0, "absorption_of_a_small_sphere_in_water_um2_per_um3": {"400 to 700 nm": 13, "700 to 1350 nm": 4.7}, "mean_interband_ε2_from_800_to_2500_nm": 50}, "ground_state": {"method": "r²SCAN", "program": "dft", "energy_above_hull_meV_per_atom": 117, "magnetic_order": "antiferromagnetic"}, "notes_on_the_results": {"notes": ["The free electrons' plasma energy is 1.56 eV (1.5 across c and 1.7 along c). The mean ε₁ first rises through zero at 1.39 eV, but with an ε₂ of 26 that is too damped to count as a plasmon. The lowest zero that is sharp, or has little loss, is the plasmon at 16.97 eV.", "The mean ε₂ of the transitions between bands is already over 1 at 0.3 eV, the lowest energy that is looked at, so no onset is given. A clear window, in which it stays under 1 just above the plasmon, is looked for only where the plasmon lies under 5 eV.", "The absorption of a small sphere of it in water has no strong, clear peak between 0.5 and 5 eV, but rises to 56 μm² per μm³ by 5 eV. The sphere's plasmon needs ε₁ near −3.5 and a small ε₂.", "From 0.81 eV to 1.06 eV, ε₁ is negative for one polarisation and positive for another, and that is the widest of several such stretches. But to count as hyperbolic it has to be larger in size than ε₂ in both, and no such range is 0.05 eV wide. Within that stretch it comes nearest at 0.96 eV, where ε is 11 + 54i across c and −15 + 73i along c."]}, "run_times": {"this_property": ["r²SCAN single point with independent-particle optics (12 atoms, 600 k-points, 199 bands, k·p interpolation between the k-points, spin-polarised): 7.6 min on 16 vCPUs (Intel Xeon)."]}}